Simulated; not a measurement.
{"formula": "Ba4Au2Bi5", "space_group": "P2/m", "property": "plasma frequency and Fermi velocity", "method": {"name": "r²SCAN+rVV10", "program": "The DFT code and BoltzTraP2 26.3.1", "known_error": "In our tests on 28 metals, its plasma frequencies missed the measured ones by 13% in the median and were mostly too high, most of all in the magnets Fe and FeSn, at 1.7 and 2.6 times the measured."}, "notes": ["BoltzTraP2 interpolated the bands from 399 irreducible k-points. The sums over the Fermi surface are at 300 K, without spin–orbit coupling. The plasma frequency is Drude's, unscreened. All electrons are taken to have one mean free path λ, which isn't calculated. Correlations that make electrons heavier are left out."], "values": {"plasma_frequency_eV": 2.74, "rms_fermi_velocity_1e5_m_per_s": 5.46, "resistivity_times_mean_free_path_1e-16_ohm_m2": 39.6, "lowest_plasma_frequency_eV": 2.0, "highest_plasma_frequency_eV": 3.71, "resistivity_times_mean_free_path_along_best_axis_1e-16_ohm_m2": 25.2, "resistivity_times_mean_free_path_along_worst_axis_1e-16_ohm_m2": 58.6}, "structure": {"cell": {"a": 8.126, "b": 4.947, "c": 9.662, "beta": 90.84}, "sites": [["Ba", "2m", 0.2517, 0, 0.3887], ["Ba", "2m", 0.2727, 0, 0.8673], ["Au", "2n", 0.4113, 0.5, 0.6167], ["Bi", "1b", 0, 0.5, 0], ["Bi", "2n", 0.0665, 0.5, 0.6578], ["Bi", "2n", 0.3879, 0.5, 0.1294]], "relaxed_in": "r²SCAN+rVV10", "starting_structure": "a calculated one from the Alexandria database"}, "ground_state": {"method": "r²SCAN+rVV10", "program": "dft", "energy_above_hull_meV_per_atom": 66, "magnetic_order": "none"}, "notes_on_the_results": {"notes": ["The plasma frequency is 3.71 eV along c, 2.19 normal to the bc plane and 2.00 along b, with a root mean square of 2.74. On their own k-mesh, these sums have 0.34 states per eV and atom at the Fermi level.", "The resistivity times λ is 25.2 × 10⁻¹⁶ Ω m² at 2° from c, 52.3 at 2° from the normal to the bc plane and 58.6 along b, with a harmonic mean of 39.6."]}, "run_times": {"this_property": ["r²SCAN+rVV10 single point with band energies, 5 runs (11 atoms, 120 k-points): from 16 s (bands at 59 k-points) to 36 s (bands at 320 k-points) on 16 vCPUs (AMD EPYC), summing to 2.1 min.", "BoltzTraP2, band interpolation and Boltzmann transport, 3 runs (11 atoms, 5 bands): from 2 s (59 irreducible k-points) to 5 s (399 irreducible k-points) on 4 vCPUs (AMD EPYC), summing to 10 s.", "Together these used 35 vCPU-minutes."]}}